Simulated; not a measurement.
{"formula": "Mn2FeSi", "space_group": "Pmmm", "property": "altermagnetism and spin splitting", "method": {"name": "r²SCAN", "program": "dft", "known_error": "Its classing of a given order agreed with a second analysis for all 137 antiferromagnets in our tests, so it is as sure as the calculated order and structure."}, "notes": ["These values belong to the calculated collinear order, which may well not be the real one, and another order would have others.", "The remaining notes are on the crystal's structure and ground state.", "r²SCAN puts the magnetic metals Cr, Fe and Co too low in energy beside many of their compounds, so one that has been made can seem unstable, most of all where that element is among its competing phases.", "r²SCAN can give a metal moments that are too large, or that the real one lacks, and can choose the wrong order.", "r²SCAN's large moments on Mn made several metals' volumes over 5% too large in our tests."], "caution": "The crystal's structure or ground state is in some doubt; see the notes after the results.", "values": {"is_altermagnet": false, "largest_spin_moment_within_a_sphere_μB": 3.09}, "structure": {"cell": {"a": 3.627, "b": 3.794, "c": 3.528}, "sites": [["Mn", "1a", 0, 0, 0], ["Mn", "1f", 0.5, 0.5, 0], ["Fe", "1d", 0.5, 0, 0.5], ["Si", "1g", 0, 0.5, 0.5]], "relaxed_in": "r²SCAN", "starting_structure": "a calculated one from the Alexandria database"}, "ground_state": {"method": "r²SCAN", "program": "dft", "energy_above_hull_meV_per_atom": 52, "magnetic_order": "antiferromagnetic"}, "notes_on_the_results": {"notes": ["In the calculated order, spins are parallel out to 2.53 Å, and opposed in half of the Fe–Mn2 pairs at 2.59 Å and in half of the Mn1–Mn2 pairs at 2.62 Å. An element's sites are numbered as they come in the structure. The real crystal's pattern can be another.", "It isn't an altermagnet, since a translation takes one spin's atoms to the other's, which makes the two spins' bands the same at every k-point. None of the orders that were searched is one.", "The remaining notes are on the crystal's structure and ground state.", "The crystal's relaxation moved far from the starting structure.", "In its magnetic order, a distortion shifts atoms by up to 0.07 Å, which is averaged out in the structure that is given."]}}